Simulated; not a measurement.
{"material": "monolayer PbI₂ on ZrN(100)", "family": "contacts to monolayer semiconductors", "design": {"channel": "PbI2", "contact": "ZrN", "face": null}, "system": "monolayer PbI₂ on ZrN(100)", "channel": "PbI₂", "contact": "ZrN", "contact_structure": "rock salt", "contact_face": "(100)", "method": "One unstrained sheet on a slab of the contact, relaxed in r²SCAN+rVV10 by our DFT code, with 0.1 eV of Gaussian smearing, from a structure that the learned potential PET-MAD had chosen and relaxed. The Fermi level and the electrostatic potential are from r²SCAN+rVV10 single points in our DFT code. The work of separation is from r²SCAN+rVV10 single points on the whole and its two parts, in our DFT code. The free sheet's HSE06 band edges, from our DFT code, with spin–orbit shifts from HSE06 runs with and without the coupling in our DFT code, are placed by the electrostatic potential at the sheet's innermost atoms. The values are the cells' weighted mean. The check against measurements used spin–orbit shifts from r²SCAN+rVV10 in VASP, and wasn't repeated with the shifts that are used here.", "check_against_measurements": {"summary": "Against published spectra of 18 monolayers on clean conductors (such as those of Bruix et al.), hole barriers were 0.20 eV off (root mean square, and 0.64 at worst), and the change from one channel to another 0.13 eV off, while three monolayer transistors' electron barriers (Xing et al. and Liu et al.) were 0.16 to 0.63 eV under the calculated ones. The change from one contact to another is much less sure: in those spectra it was 0.23 eV off, no better than predicting no change (0.20), and in devices, mostly of thicker flakes that were calculated as one sheet, it was 0.34 eV off against 0.42, a gain that rests on one laboratory's series, with only 5 of 14 large calculated changes measured at half their size or more. One more measured contact gave no result, as its relaxation didn't settle. A later comparison, with one spectrum each of MoSSe, WSSe, PtTe₂, phosphorene, arsenene and PbI₂ (such as that of Sakano et al.), was worse: their hole barriers were 0.38 eV off (0.73 for phosphorene), and a change of channel 0.41 eV, against 0.73 for predicting none. Beyond those, only the dichalcogenides of Mo and W, PtSe₂, InSe and GaSe were compared. The other properties, the metallic compounds and most of the other contacts weren't.", "properties": {"electron barrier": {"bar": "missed, with an error of 0.23 eV in a change of contact in spectra, against 0.20 for predicting no change, though it met the bar in devices and, over all the spectra, for a change of channel", "least_change_taken_as_resolved": "0.45 eV"}, "hole barrier": {"bar": "missed, with an error of 0.23 eV in a change of contact in spectra, against 0.20 for predicting no change, though it met the bar in devices and, over all the spectra, for a change of channel", "least_change_taken_as_resolved": "0.45 eV"}}, "failed": {"a barrier's change between two contacts, against spectra": "an error in a change of 0.23 eV, against a bar of 0.40 and 0.20 for predicting no change, though it beat that against devices"}}, "limits": "This is an ideal, clean and static contact to an undoped sheet, unlike a metal that is evaporated straight onto one. The free sheet's edges are moved rigidly, which leaves out the contact's screening of the gap and the mixing of their states. Barriers read from transistors can be far lower. Only pure Fe, Co and Ni have spin, and no charge density wave is looked for, though a contact's free top layer can relax into one. The sheet can shift one thin slab's work function by up to about 0.3 eV.", "caution": "Some of these results are doubtful; see the notes after them.", "definitions": "The electron barrier is the sheet's conduction edge less the Fermi level, and the hole barrier the Fermi level less its valence edge. The spacing is between the two facing planes of atoms. The work of separation parts the two without letting either relax.", "free_sheet": {"structure": "1T", "lattice_A": [4.556, 4.556], "ionisation_energy_eV": 6.732, "electron_affinity_eV": 4.278}, "values": {"electron_barrier_eV": 1.189, "hole_barrier_eV": 1.265, "work_function_of_slab_underside_eV": 2.232, "vacuum_level_change_on_adding_sheet_eV": 2.867, "rigid_work_of_separation_J_per_m2": 1.795, "spacing_between_outer_planes_A": 2.976}, "cells": [{"contact_thickness": "4 planes", "contact_strains": [0.0344, -0.0046], "area_A2": 53.92, "weight": 0.5, "values": {"electron_barrier_eV": 1.255, "hole_barrier_eV": 1.199, "work_function_of_slab_underside_eV": 2.204, "vacuum_level_change_on_adding_sheet_eV": 2.927, "rigid_work_of_separation_J_per_m2": 1.954, "spacing_between_outer_planes_A": 2.965}, "largest_force_eV_per_A": 0.033, "structure_from_learned_potential": {"cell_A": [[4.556, 0.0, 0.0], [-2.278, 11.836, 0.0], [0.0, 0.0, 28.208]], "symbols": ["I", "Pb", "I", "I", "Pb", "I", "I", "Pb", "I", "Zr", "Zr", "Zr", "Zr", "Zr", "N", "N", "N", "N", "N", "Zr", "Zr", "Zr", "Zr", "Zr", "N", "N", "N", "N", "N", "Zr", "Zr", "Zr", "Zr", "Zr", "N", "N", "N", "N", "N", "Zr", "Zr", "Zr", "Zr", "Zr", "N", "N", "N", "N", "N"], "positions_A": [[4.545, 2.514, 20.948], [2.282, 5.251, 19.019], [4.562, 4.16, 16.854], [4.561, 6.774, 20.534], [4.549, 10.236, 19.159], [6.839, 7.682, 16.924], [2.276, 10.24, 21.208], [4.542, 13.54, 19.02], [6.836, 11.869, 16.941], [2.279, 2.368, 13.832], [0.002, -0.002, 13.889], [2.28, 7.109, 13.916], [0.002, 4.731, 13.892], [0.001, 9.461, 13.835], [0.001, 11.838, 13.907], [2.279, 9.482, 13.888], [2.281, 4.735, 13.892], [0.002, 2.352, 13.878], [0.002, 7.105, 13.895], [0.0, 2.367, 11.603], [2.278, 0.0, 11.603], [0.0, 7.102, 11.603], [2.278, 4.734, 11.603], [2.278, 9.469, 11.603], [-2.278, 11.836, 11.702], [0.0, 9.469, 11.702], [0.0, 4.734, 11.702], [2.278, 2.367, 11.702], [2.278, 7.102, 11.702], [2.278, 2.367, 9.373], [0.0, 0.0, 9.373], [2.278, 7.102, 9.373], [0.0, 4.734, 9.373], [0.0, 9.469, 9.373], [2.278, 0.0, 9.303], [2.278, 9.469, 9.303], [2.278, 4.734, 9.303], [0.0, 2.367, 9.303], [0.0, 7.102, 9.303], [0.0, 2.367, 7.181], [2.278, 0.0, 7.181], [0.0, 7.102, 7.181], [2.278, 4.734, 7.181], [2.278, 9.469, 7.181], [-2.278, 11.836, 7.0], [0.0, 9.469, 7.0], [0.0, 4.734, 7.0], [2.278, 2.367, 7.0], [2.278, 7.102, 7.0]]}, "structure_after_dft": {"cell_A": [[4.556, 0.0, 0.0], [-2.278, 11.836, 0.0], [0.0, 0.0, 28.208]], "symbols": ["I", "Pb", "I", "I", "Pb", "I", "I", "Pb", "I", "Zr", "Zr", "Zr", "Zr", "Zr", "N", "N", "N", "N", "N", "Zr", "Zr", "Zr", "Zr", "Zr", "N", "N", "N", "N", "N", "Zr", "Zr", "Zr", "Zr", "Zr", "N", "N", "N", "N", "N", "Zr", "Zr", "Zr", "Zr", "Zr", "N", "N", "N", "N", "N"], "positions_A": [[4.556, 2.302, 21.256], [2.274, 5.209, 18.95], [4.554, 4.11, 16.755], [4.553, 6.584, 20.529], [4.554, 10.415, 19.147], [6.826, 7.746, 16.776], [2.276, 10.088, 21.155], [4.556, 13.663, 19.267], [6.834, 11.89, 16.841], [2.278, 2.368, 13.798], [0.0, -0.001, 13.876], [2.278, 7.098, 13.904], [-0.0, 4.747, 13.869], [0.0, 9.465, 13.806], [0.0, 11.836, 13.815], [2.278, 9.5, 13.785], [2.278, 4.74, 13.815], [0.0, 2.343, 13.783], [-0.0, 7.095, 13.805], [0.0, 2.367, 11.542], [2.278, 0.0, 11.542], [0.0, 7.102, 11.542], [2.278, 4.734, 11.542], [2.278, 9.469, 11.542], [-2.278, 11.836, 11.699], [0.0, 9.469, 11.699], [0.0, 4.734, 11.699], [2.278, 2.367, 11.699], [2.278, 7.102, 11.699], [2.278, 2.367, 9.376], [0.0, 0.0, 9.376], [2.278, 7.102, 9.376], [0.0, 4.734, 9.376], [0.0, 9.469, 9.376], [2.278, 0.0, 9.26], [2.278, 9.469, 9.26], [2.278, 4.734, 9.26], [0.0, 2.367, 9.26], [0.0, 7.102, 9.26], [0.0, 2.367, 7.171], [2.278, 0.0, 7.171], [0.0, 7.102, 7.171], [2.278, 4.734, 7.171], [2.278, 9.469, 7.171], [-2.278, 11.836, 7.016], [0.0, 9.469, 7.016], [0.0, 4.734, 7.016], [2.278, 2.367, 7.016], [2.278, 7.102, 7.016]]}}, {"contact_thickness": "5 planes", "contact_strains": [0.0344, -0.0046], "area_A2": 53.92, "weight": 0.5, "values": {"electron_barrier_eV": 1.124, "hole_barrier_eV": 1.33, "work_function_of_slab_underside_eV": 2.259, "vacuum_level_change_on_adding_sheet_eV": 2.807, "rigid_work_of_separation_J_per_m2": 1.636, "spacing_between_outer_planes_A": 2.987}, "largest_force_eV_per_A": 0.014, "structure_from_learned_potential": {"cell_A": [[4.556, 0.0, 0.0], [-2.278, 11.836, 0.0], [0.0, 0.0, 30.501]], "symbols": ["I", "Pb", "I", "I", "Pb", "I", "I", "Pb", "I", "Zr", "Zr", "Zr", "Zr", "Zr", "N", "N", "N", "N", "N", "Zr", "Zr", "Zr", "Zr", "Zr", "N", "N", "N", "N", "N", "Zr", "Zr", "Zr", "Zr", "Zr", "N", "N", "N", "N", "N", "Zr", "Zr", "Zr", "Zr", "Zr", "N", "N", "N", "N", "N", "Zr", "Zr", "Zr", "Zr", "Zr", "N", "N", "N", "N", "N"], "positions_A": [[-0.018, 7.254, 23.239], [2.292, 9.988, 21.315], [4.568, 8.899, 19.156], [4.569, 11.513, 22.831], [4.542, 14.971, 21.454], [6.838, 12.421, 19.223], [2.266, 14.979, 23.501], [-0.019, 18.277, 21.311], [2.274, 16.604, 19.237], [2.279, 2.36, 16.13], [0.002, 0.009, 16.215], [2.279, 7.102, 16.126], [0.003, 4.732, 16.187], [0.002, 9.466, 16.191], [0.002, 11.84, 16.198], [2.28, 9.469, 16.198], [2.28, 4.736, 16.21], [0.002, 2.38, 16.192], [0.002, 7.088, 16.181], [0.0, 2.367, 13.917], [2.278, 0.0, 13.917], [0.0, 7.102, 13.917], [2.278, 4.734, 13.917], [2.278, 9.469, 13.917], [-2.278, 11.836, 13.969], [0.0, 9.469, 13.969], [0.0, 4.734, 13.969], [2.278, 2.367, 13.969], [2.278, 7.102, 13.969], [2.278, 2.367, 11.636], [0.0, 0.0, 11.636], [2.278, 7.102, 11.636], [0.0, 4.734, 11.636], [0.0, 9.469, 11.636], [2.278, 0.0, 11.64], [2.278, 9.469, 11.64], [2.278, 4.734, 11.64], [0.0, 2.367, 11.64], [0.0, 7.102, 11.64], [0.0, 2.367, 9.37], [2.278, 0.0, 9.37], [0.0, 7.102, 9.37], [2.278, 4.734, 9.37], [2.278, 9.469, 9.37], [-2.278, 11.836, 9.334], [0.0, 9.469, 9.334], [0.0, 4.734, 9.334], [2.278, 2.367, 9.334], [2.278, 7.102, 9.334], [2.278, 2.367, 7.188], [0.0, 0.0, 7.188], [2.278, 7.102, 7.188], [0.0, 4.734, 7.188], [0.0, 9.469, 7.188], [2.278, 0.0, 7.0], [2.278, 9.469, 7.0], [2.278, 4.734, 7.0], [0.0, 2.367, 7.0], [0.0, 7.102, 7.0]]}, "structure_after_dft": {"cell_A": [[4.556, 0.0, 0.0], [-2.278, 11.836, 0.0], [0.0, 0.0, 30.501]], "symbols": ["I", "Pb", "I", "I", "Pb", "I", "I", "Pb", "I", "Zr", "Zr", "Zr", "Zr", "Zr", "N", "N", "N", "N", "N", "Zr", "Zr", "Zr", "Zr", "Zr", "N", "N", "N", "N", "N", "Zr", "Zr", "Zr", "Zr", "Zr", "N", "N", "N", "N", "N", "Zr", "Zr", "Zr", "Zr", "Zr", "N", "N", "N", "N", "N", "Zr", "Zr", "Zr", "Zr", "Zr", "N", "N", "N", "N", "N"], "positions_A": [[-0.004, 7.217, 23.235], [2.278, 9.976, 21.237], [4.555, 8.874, 19.088], [4.556, 11.463, 22.762], [4.552, 14.996, 21.424], [6.829, 12.433, 19.148], [2.274, 14.935, 23.449], [-0.005, 18.273, 21.312], [2.274, 16.591, 19.176], [2.278, 2.363, 16.109], [-0.0, 0.001, 16.201], [2.278, 7.103, 16.105], [-0.0, 4.733, 16.176], [0.0, 9.477, 16.173], [0.0, 11.833, 16.153], [2.278, 9.473, 16.156], [2.278, 4.735, 16.159], [0.0, 2.39, 16.14], [0.0, 7.079, 16.131], [0.0, 2.367, 13.894], [2.278, 0.0, 13.894], [0.0, 7.102, 13.894], [2.278, 4.734, 13.894], [2.278, 9.469, 13.894], [-2.278, 11.836, 13.943], [0.0, 9.469, 13.943], [0.0, 4.734, 13.943], [2.278, 2.367, 13.943], [2.278, 7.102, 13.943], [2.278, 2.367, 11.625], [0.0, 0.0, 11.625], [2.278, 7.102, 11.625], [0.0, 4.734, 11.625], [0.0, 9.469, 11.625], [2.278, 0.0, 11.634], [2.278, 9.469, 11.634], [2.278, 4.734, 11.634], [0.0, 2.367, 11.634], [0.0, 7.102, 11.634], [0.0, 2.367, 9.376], [2.278, 0.0, 9.376], [0.0, 7.102, 9.376], [2.278, 4.734, 9.376], [2.278, 9.469, 9.376], [-2.278, 11.836, 9.342], [0.0, 9.469, 9.342], [0.0, 4.734, 9.342], [2.278, 2.367, 9.342], [2.278, 7.102, 9.342], [2.278, 2.367, 7.196], [0.0, 0.0, 7.196], [2.278, 7.102, 7.196], [0.0, 4.734, 7.196], [0.0, 9.469, 7.196], [2.278, 0.0, 7.039], [2.278, 9.469, 7.039], [2.278, 4.734, 7.039], [0.0, 2.367, 7.039], [0.0, 7.102, 7.039]]}}], "notes_on_the_results": {"notes": ["a bond in the sheet has changed by over 10%, so the barriers only say where the free sheet's edges would lie"]}, "run_times": ["starting structure from the learned potential PET-MAD, 2 runs (49 to 59 atoms): 57 to 81 s each on 16 vCPUs (AMD EPYC).", "r²SCAN+rVV10 relaxation in our DFT code, 2 runs (49 to 59 atoms): 168 to 190 s each on 16 vCPUs (AMD EPYC).", "r²SCAN+rVV10 single point in our DFT code, 2 runs (49 to 59 atoms): 91 to 148 s each on 16 vCPUs (AMD EPYC).", "r²SCAN+rVV10 single points on the whole and its two parts in our DFT code, 2 runs (49 to 59 atoms): 117 to 194 s each on 16 vCPUs (AMD EPYC).", "HSE06 run on the free sheet of PbI₂ for its spin–orbit shifts, without the coupling, started from r²SCAN, in our DFT code (3 atoms): 760 s on 16 vCPUs (Intel Xeon).", "HSE06 run on the free sheet of PbI₂ for its spin–orbit shifts, with the coupling, started from r²SCAN, in our DFT code (3 atoms): 3,174 s on 16 vCPUs (Intel Xeon)."]}